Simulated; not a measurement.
{"formula": "MgTl", "space_group": "Pm-3m", "property": "relaxed structure and formation energy", "method": {"name": "r²SCAN", "program": "our DFT code", "known_error": "On alloys and other crystals with few anions or none in our tests, it missed measured formation enthalpies by 0.05 eV per atom and volumes by 1.5% on average. Its competing phases and elements may have used one too. Put on one zero, their energies agreed within 0.13 meV per atom in nine of ten, but about one magnetic run in fifty ended in another state."}, "notes": ["A learned potential took the relaxation's first steps, and DFT finished it. No distortion of lower symmetry was looked for, except any that an order of spins or orbitals brings, so the crystal may be unstable against one.", "The values with spin–orbit coupling rest on a further run, with no atom moved. All the others leave it out. In our tests on six compounds, our DFT code and VASP differed by 0.01 eV per atom on average in the coupling's effect on the formation energy.", "The hull is built from a list of measured and predicted phases of these elements, in the same method. Most of those were relaxed by a learned potential and then loosely by DFT, which in a few left the potential's cell as it was.", "Without spin–orbit coupling, which lowers free atoms of Tl, Pb, Bi and Po, the cohesive energy is too high.", "The states at the Fermi level are averaged over about 0.1 eV.", "The formation energy is relative to hcp Mg and hcp Tl."], "values": {"formation_energy_eV_per_atom": -0.033, "energy_above_hull_meV_per_atom": 12, "cohesive_energy_eV_per_atom": 1.93, "band_gap_eV": 0.0, "states_at_fermi_level_per_eV_per_atom": 0.34, "unenhanced_sommerfeld_coefficient_mJ_per_K2_per_mol_of_atoms": 0.81, "density_g_per_cm3": 7.93, "volume_Å3_per_atom": 23.94, "magnetic_order": "none", "formation_energy_with_spin_orbit_eV_per_atom": -0.066, "band_gap_with_spin_orbit_eV": 0.0, "states_at_fermi_level_with_spin_orbit_per_eV_per_atom": 0.31, "dimensions_of_bonding": 3, "is_polar": false, "nearest_neighbours_Å": {"Mg–Tl": 3.14}, "neighbours": {"Mg": "8 Tl at 3.14 Å and 6 Mg at 3.63 Å", "Tl": "8 Mg at 3.14 Å and 6 Tl at 3.63 Å"}, "lowest_mixture_of_other_formulas": [{"formula": "Mg2Tl", "space_group": "P-62m", "share_of_atoms": 0.75, "formation_energy_eV_per_atom": -0.06, "structure_is_from": "the Materials Project"}, {"formula": "Tl", "share_of_atoms": 0.25}], "energy_above_that_mixture_meV_per_atom": 12}, "measured": ["Measured at an unlisted temperature: a = 3.628 Å (Wyckoff, Crystal Structures, volume 1, 1963; COD 9008823). The relaxed volume is 0.2% larger.", "Measured: band gap 0 eV (a metal, no gap).", "Measured: formation enthalpy -12 kcal/mol (298 K).", "Measured: volume 23.88 Å³/atom (diffraction)."], "structure": {"cell": {"a": 3.631}, "sites": [["Mg", "1a", 0, 0, 0], ["Tl", "1b", 0.5, 0.5, 0.5]], "relaxed_in": "r²SCAN", "before_relaxation": {"source": "a measured one from the Crystallography Open Database", "space_group": "Pm-3m", "cell": {"a": 3.628}, "sites": [["Mg", "1a", 0, 0, 0], ["Tl", "1b", 0.5, 0.5, 0.5]]}}, "notes_on_the_results": {"notes": ["Another structure of this formula, one built by analogy with a form of MgIn, in space group R-3m, lies 3 meV per atom below the crystal, which counts as a tie, and its volume is about 2% larger.", "The relaxed crystal is itself among the listed phases, one from the Materials Project, and the Materials Project or the COD lists a sample in its space group.", "No moments survive from a start with parallel spins."]}, "run_times": {"relaxation_and_ground_state": ["Our DFT code, r²SCAN single point, 3 runs (2 atoms): from 4 s (1,024 k-points, light settings) to 7 s (256 k-points, spin-polarised) on 4 vCPUs (AMD EPYC), summing to 17 s.", "Our DFT code, r²SCAN relaxation, 2 runs (2 atoms, 4 steps): 8 s (2,048 k-points) and 10 s (4,394 k-points) on 4 vCPUs (AMD EPYC).", "Our DFT code, r²SCAN single point with band energies (2 atoms, 11×11×11 k-mesh, bands at 176 k-points): 7 s on 4 vCPUs (AMD EPYC).", "Our DFT code, r²SCAN single point with density of states (2 atoms, 2,916 k-points): 10 s on 4 vCPUs (Intel Xeon).", "Our DFT code, r²SCAN+SOC single point with density of states (2 atoms, 2,916 k-points): 13 s on 4 vCPUs (AMD EPYC).", "Together these used 4.3 vCPU-minutes."]}}